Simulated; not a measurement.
{"formula": "ErCuS2", "space_group": "Pnma", "property": "point defect", "of": {"defect": "Cl on S's site", "site": ["S", "4c", 0.2956, 0.25, 0.2595]}, "method": {"name": "r²SCAN supercell at one k-point, searched from several starting structures in PBEsol, corrected for its size, and set against HSE06's band edges", "program": "VASP 6.6.1, with our DFT code for the band edges and the permittivity, and pydefect 0.10.1 for the correction"}, "notes": ["Aligned by the mean electrostatic potential, HSE06's valence-band top lies 0.63 eV below r²SCAN's, and its conduction-band bottom 0.10 eV above r²SCAN's, whose gap is 1.93 eV with the supercell's settings. The 4f electrons of Er are held in the core, so any band edge, level or trapping that they would bring is left out. Unless it is said below, a deep level stays put while those edges move, so its depth changes by that edge's shift.", "The remaining notes are on the crystal's structure and ground state.", "Er is calculated as trivalent, with its 4f electrons held in the core, so their moment and levels are left out. Its PAW file is pslibrary's, regenerated with an added f projector that was set by agreement with VASP.", "r²SCAN puts Cu's and Ag's filled d levels too high, so such a compound's gap is typically 0.6 to 1.1 eV too narrow, and can close."], "caution": "Some of these results are doubtful; see the notes after them.", "structure": {"cell": {"a": 13.278, "b": 3.911, "c": 6.214}, "sites": [["Er", "4c", 0.1341, 0.25, 0.0003], ["Cu", "4c", 0.4556, 0.25, 0.1215], ["S", "4c", 0.2956, 0.25, 0.2595], ["S", "4c", 0.4603, 0.25, 0.744]], "relaxed_in": "r²SCAN", "starting_structure": "a measured one from the Crystallography Open Database"}, "values": {"host_band_gap_eV": 2.66, "stable_charges": [1, -1], "further_charges_may_be_stable": true, "transition_levels": [{"charges": "+1/-1", "above_valence_band_eV": 2.59, "below_conduction_band_eV": 0.06}], "formation_energy_with_fermi_level_at_valence_band_top_eV": {"+1": -0.44, "-1": 4.74, "-3": 10.95}, "formation_energy_with_fermi_level_in_mid_gap_eV": 0.89, "growth_for_these_energies": {"favours_the_defect": "most", "chemical_potentials_from_elements_at_0_K_eV": {"Cl": -1.85, "S": -0.72}, "in_equilibrium_with": ["elemental Cu", "solid ErSCl from the Materials Project"]}}, "ground_state": {"method": "r²SCAN", "program": "our DFT code", "energy_above_hull_meV_per_atom": 0, "magnetic_order_without_4f_moments": "none"}, "notes_on_the_results": {"notes": ["Charges from +1 to −3 were calculated, in a supercell of 64 atoms whose images lie 10.0 Å apart. There, at one mean-value k-point, away from Γ, VASP relaxed 20 defect structures with PBEsol, and then, with r²SCAN, the best at each charge that the defect held. A relaxation stops, often at its first step in the second functional, once it is predicted to gain under 4 meV more in the first or 8 meV in the second, and that gain is counted. One that runs out of steps may have up to 50 meV left. The size correction (after Kumagai and Oba) uses a static permittivity of 13.3 to 16.1 by axis. Of two sites it is on the one that is lowest at a charge of +1, by 0.40 eV in PBEsol. Its other charges were started only there, and on another site its levels may differ.", "The level (+1/−1) takes more than one electron at once, but there the charge 0 lies 0.02 eV higher by a hydrogen-like estimate, so near that a negative U isn't shown.", "At a charge of +1, it has 3 Er at 2.73 to 2.79 Å and 1 Cu at 2.98 Å, where S had 1 Cu at 2.29 Å and 3 Er at 2.63 to 2.68 Å. At a charge of −1, it has 3 Er at 2.64 to 2.73 Å and 1 Cu at 3.17 Å, where S had 1 Cu at 2.29 Å and 3 Er at 2.63 to 2.68 Å, and lies 0.9 Å off the site.", "Cl₂ is taken as no richer than at 1000 K and 1 bar, and all else is at 0 K. With the Fermi level less than 0.44 eV above the valence-band top its energy is below zero, so it would form until it had pushed the Fermi level back.", "The level (+1/−1) lies so near the conduction-band bottom that the charge −1 may not be stable. Only the nearest neighbours are listed, so longer bonds may be left out. HSE06 often makes so wide a gap too narrow, by a few tenths of an eV or, in the widest, by over 2 eV, so levels may lie further from one edge or both than is given, and one just inside the true gap may be missed. The edges' error also passes into the formation energies of charged states, and of those with a shallow or localised carrier."], "on_the_method": {"known_error": "Twenty donors' levels were 0.15 eV from measured ones on average, but the seven deeper than 0.1 eV were 0.4 off and the worst 1.4; formation energies were 0.5 eV off for Schottky and Frenkel pairs, nearly all in halides, and a like calculation of neutral oxygen vacancies was 0.8 eV off."}}, "run_times": {"this_property": ["Our DFT code, r²SCAN single point (16 atoms, 30 k-points): 10 s on 4 vCPUs (AMD EPYC).", "Our DFT code, HSE06 single point with band energies (16 atoms, 30 k-points, bands at 4 k-points): 2.3 min on 16 vCPUs (AMD EPYC).", "Our DFT code, r²SCAN single point with band energies (16 atoms, 64 k-points, bands at 4 k-points): 19 s on 4 vCPUs (AMD EPYC).", "Our DFT code, r²SCAN DFPT Γ-point phonons, permittivity and Born charges with their ground state (16 atoms, 48 k-points, 384-point k-mesh for the field's response in a reduced basis): 8.5 min on 16 vCPUs (AMD EPYC).", "pydefect, finite-size charge corrections, 27 runs: 1 to 3 s each on 4 vCPUs (AMD EPYC), summing to 54 s.", "Its runs, timed or not, include those on the perfect crystal, and any on an element, but not those behind its hull of competing phases."]}}